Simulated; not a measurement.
{"formula": "KPuO2", "space_group": "R-3m", "property": "relaxed structure and formation energy", "method": {"name": "r²SCAN+U (U = 1 eV on Pu)", "program": "dft", "known_error": "On 18 oxides and halides of Np and Pu in our tests, each left out of the fit of its elements' energies, it missed measured formation enthalpies by 0.04 eV per atom on average, but, partly against estimated enthalpies, it put some halides 0.05 to 0.27 too low."}, "notes": ["A learned potential took the relaxation's first steps, and DFT finished it. No distortion of lower symmetry was looked for, except any that an order of spins or orbitals brings, so the crystal may be unstable against one.", "The values with spin–orbit coupling rest on a further run, with no atom moved and the spins started along c. All the others leave it out.", "The hull is built from a list of measured and predicted phases of these elements, in the same method. Most of those were relaxed by a learned potential and then loosely by DFT, which in a few left the potential's cell as it was.", "The energies of the metals with a U, and of O₂, F₂ and Cl₂, each have a shift that is fitted to measured formation enthalpies.", "The density takes Pu's mass number as 244.", "The formation energy is relative to bcc K, Pu's fitted energy and O₂'s fitted energy.", "Our list of phases has no other structure of this formula, so none was compared.", "The moments on plutonium are the spins alone, without the orbital moment, which opposes the spin and is usually as large or larger. The real moments on plutonium, and their order, may be quite different, or they may vanish. With five 5f electrons plutonium's real moment is about 1 μB at most, and with six it is zero, so a larger spin here doesn't mean a larger real moment.", "Plutonium has no stable isotope, so this crystal is radioactive.", "Its gap is called direct or indirect in the zone of the magnetic cell, which is twice as large as the crystal's primitive cell and folds its bands.", "The formation energy isn't corrected for spin–orbit coupling.", "In our tests on NpO₂ and PuO₂, the gap in r²SCAN+U was 0.9 to 1.4 eV too narrow (against the measured gaps in McCleskey et al., J. Appl. Phys. 113, 013515, 2013).", "With spin–orbit coupling a gap in r²SCAN+U is usually too narrow, so it needn't be nearer the real one than the gap without.", "r²SCAN+U can choose the wrong magnetic order, or give one to a crystal that really has none."], "caution": "Some of these results are doubtful; see the notes after them.", "values": {"formation_energy_eV_per_atom": -2.793, "energy_above_hull_meV_per_atom": 0, "band_gap_eV": 1.59, "gap_is_direct": true, "least_direct_gap_eV": 1.59, "density_g_per_cm3": 7.48, "volume_Å3_per_atom": 17.48, "magnetic_order": "antiferromagnetic", "kind_of_order_is_decided_in_this_method": true, "net_moment_μB_per_formula_unit": 0.0, "band_gap_with_spin_orbit_eV": 1.36, "dimensions_of_bonding": 3, "is_polar": false, "nearest_neighbours_Å": {"Pu–O": 2.4, "K–O": 2.83}, "neighbours": {"K": "6 O at 2.83 Å [KO₆ octahedron, angles 79 to 101°]", "Pu": "6 O at 2.40 Å [PuO₆ octahedron, angles 82 to 98°]", "O": "3 Pu at 2.40 Å and 3 K at 2.83 Å"}, "shortest_distances_of_other_pairs_Å": {"K–K": 3.61, "Pu–Pu": 3.61, "K–Pu": 3.73}, "lowest_mixture_of_other_formulas": [{"formula": "K2PuO3", "space_group": "C2/c", "share_of_atoms": 0.5, "formation_energy_eV_per_atom": -2.594, "structure_is_by_analogy": true}, {"formula": "Pu2O3", "space_group": "Ia-3", "share_of_atoms": 0.417, "formation_energy_eV_per_atom": -3.512, "structure_is_from": "the Materials Project"}, {"formula": "K", "share_of_atoms": 0.083}], "energy_above_that_mixture_meV_per_atom": -33}, "structure": {"cell": {"a": 3.61, "c": 18.593}, "sites": [["K", "3a", 0, 0, 0], ["Pu", "3b", 0, 0, 0.5], ["O", "6c", 0, 0, 0.2304]], "relaxed_in": "r²SCAN+U (U = 1 eV on Pu)", "before_relaxation": {"source": "a calculated one from the Alexandria database", "space_group": "R-3m", "cell": {"a": 3.572, "c": 18.799}, "sites": [["K", "3a", 0, 0, 0], ["Pu", "3b", 0, 0, 0.5], ["O", "6c", 0, 0, 0.229]]}}, "notes_on_the_results": {"notes": ["Through its 6 O, Pu shares edges with 6 Pu. That count leaves out K.", "The relaxed crystal is itself among the listed phases, one from Alexandria.", "An order of the f orbitals strains the crystal by up to 0.8%, which is averaged out in the structure that is given. Before that averaging, Pu has 6 O (4 at 2.39 and 2 at 2.42 Å).", "Occupations of the f shells' natural orbitals, out of 1 for each spin, with U = 1 eV on Pu: Pu, majority 0.99 × 4, 0.98, 0.09, 0.06 and minority 0.06, 0.04 × 2, 0.02 × 3, 0.00. These 5f orbitals are found without spin–orbit coupling, which would mix them, so the real states are combinations of them.", "The electrons with a U may settle in several states, and this is the lowest that a search found in this cell. The orbitals with a U have less symmetry than the starting structure, and the atoms were free to follow."]}, "run_times": {"relaxation_and_ground_state": ["The learned potential PET-OMat, first guess at the structure, which DFT may not use (4 atoms): 13 s on 4 vCPUs (AMD EPYC).", "r²SCAN+U single point, 21 runs (spin-polarised): from 5 s (4 atoms, 196 k-points) to 79 s (16 atoms, 40 k-points, light settings) on 4 vCPUs, summing to 10 min.", "r²SCAN+U single point (8 atoms, 288 k-points, spin-polarised): 22 s on 16 vCPUs (AMD EPYC).", "r²SCAN+U search for the lowest filling of the orbitals, 3 runs (spin-polarised, light settings): from 19 s (8 atoms, 16 k-points) to 57 s (4 atoms, 32 k-points) on 4 vCPUs, summing to 98 s.", "r²SCAN+U relaxation, 3 runs (4 atoms, 256 k-points, spin-polarised): from 2.5 min (7 steps) to 6.2 min (10 steps) on 4 vCPUs (Intel Xeon), summing to 12 min.", "r²SCAN+U relaxation, 2 runs (spin-polarised): 41 s (4 atoms, 576 k-points, 2 steps) and 47 s (8 atoms, 288 k-points, 4 steps) on 16 vCPUs.", "r²SCAN+U single point with band energies, 2 runs (8 atoms, 288 k-points, spin-polarised): 18 s (bands at 21 k-points) and 43 s (bands at 137 k-points) on 16 vCPUs.", "r²SCAN+U single point with band energies (8 atoms, 48 k-points, bands at 10 k-points, spin-polarised): 31 s on 4 vCPUs (Intel Xeon).", "r²SCAN+U+SOC single point with band energies (8 atoms, 48 k-points, bands at 10 k-points): 2.6 min on 4 vCPUs (Intel Xeon).", "r²SCAN+U+SOC single point with band energies (8 atoms, 48 k-points, with a search for the band edges over many further k-points): 3.0 min on 16 vCPUs (Intel Xeon).", "Together these used 3.4 vCPU-hours."]}}